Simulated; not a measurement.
{"formula": "SrScPO", "space_group": "Pmc2_1", "property": "second-order optical susceptibility", "method": {"name": "r²SCAN perturbation theory to third order, for the electrons at low frequency with the ions held", "program": "The DFT code, with our own scripts for the figures over directions", "known_error": "In our tests on 17 crystals with gaps over 1.5 eV in r²SCAN, a main entry was typically 15% from the one measured with infrared light and at worst 3 times it, in NaNO₂, and small entries were far rougher."}, "notes": ["The response has local fields but no excitons, and keeps r²SCAN's own gap, which is about 1.9 eV on its k-mesh, though a mesh can miss the band edges.", "d is half of χ⁽²⁾, in Voigt's notation with x, y and z along a, b and c. Symmetry, and Kleinman's at low frequency, gives the entries that aren't listed, and all change sign in the inverted crystal.", "A powder's d is Kurtz and Perry's root mean square over orientations, which ignores phase matching. The largest d is a size, without its sign.", "Miller's ratio is the powder's d over the cube of the mean linear susceptibility.", "The remaining notes are on the crystal's structure and ground state.", "The gap in r²SCAN is typically 20 to 30% too narrow, by our tests."], "structure": {"cell": {"a": 4.506, "b": 6.892, "c": 6.12}, "sites": [["Sr", "2a", 0, 0.2145, 0], ["Sc", "2b", 0.5, 0.3797, 0.4102], ["P", "2a", 0, 0.231, 0.5066], ["O", "2b", 0.5, 0.3726, 0.0792]], "relaxed_in": "r²SCAN", "starting_structure": "a calculated one from the Open Quantum Materials Database"}, "values": {"powder_d_pm_per_V": 13.0, "largest_d_with_pump_and_harmonic_polarised_alike_pm_per_V": 28.0, "light_polarised_for_that_d": "along c", "d_pm_per_V": {"d33": -28.0, "d32": -5.12, "d31": 0.09}, "refractive_indices_for_light_polarised": {"along a": 2.528, "along b": 2.215, "along c": 2.275}, "miller_ratio_pm_per_V": 0.144}, "ground_state": {"method": "r²SCAN", "program": "dft", "energy_above_hull_meV_per_atom": 105, "magnetic_order": "none"}, "run_times": {"this_property": ["r²SCAN DFPT Raman tensors and χ⁽²⁾ with their ground state (8 atoms, 80 k-points, 240-point k-mesh for the density and further k-points of its own for the field's response): 3.0 min on 16 vCPUs (Intel Xeon)."]}}